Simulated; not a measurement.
{"formula": "K4WO5", "space_group": "P-1", "property": "relaxed structure and formation energy", "method": {"name": "r²SCAN", "program": "our DFT code", "known_error": "On oxides and halides in our tests, it missed measured formation enthalpies by 0.07 eV per atom and volumes by 1% on average. Its competing phases and elements may have used any of our builds. Put on one zero, their energies agreed within 0.13 meV per atom in nine of ten, but about one magnetic run in fifty ended in another state."}, "notes": ["A learned potential took the relaxation's first steps, and DFT finished it. No distortion of lower symmetry was looked for, except any that an order of spins or orbitals brings, so the crystal may be unstable against one.", "The values with spin–orbit coupling rest on a further run, with no atom moved. All the others leave it out.", "The hull is built from a list of measured and predicted phases of these elements, in the same method. Most of those were relaxed by a learned potential and then loosely by DFT, which in a few left the potential's cell as it was.", "In our tests the cohesive energies of 22 transition metals missed by 0.4 eV per atom on average, and a compound carries its elements' errors in proportion.", "A label such as K1 counts that element's sites, in the structure's order.", "The formation energy is relative to bcc K, bcc W and O₂ molecules.", "The relaxed crystal is itself among the listed phases, one from the Materials Project.", "In a wide-gap oxide of Ti, V, Nb, Ta, Mo or W, the gap in r²SCAN is typically 0 to 15% below the measured edge of absorption, by our tests."], "structure": {"cell": {"a": 6.262, "b": 10.2, "c": 16.892, "alpha": 94.39, "beta": 92.46, "gamma": 96.2}, "sites": [["K", "2i", 0.0098, 0.0091, 0.179], ["K", "2i", 0.0583, 0.579, 0.4163], ["K", "2i", 0.0776, 0.1916, 0.0044], ["K", "2i", 0.0787, 0.349, 0.2184], ["K", "2i", 0.2304, 0.5385, 0.0574], ["K", "2i", 0.2457, 0.9538, 0.4284], ["K", "2i", 0.2669, 0.4073, 0.8519], ["K", "2i", 0.28, 0.1148, 0.6541], ["K", "2i", 0.4308, 0.9102, 0.0942], ["K", "2i", 0.4449, 0.1613, 0.29], ["K", "2i", 0.4466, 0.5006, 0.6791], ["K", "2i", 0.459, 0.2968, 0.4957], ["W", "2i", 0.0624, 0.7755, 0.5922], ["W", "2i", 0.2177, 0.7315, 0.2489], ["W", "2i", 0.3982, 0.7444, 0.9025], ["O", "2i", 0.037, 0.8827, 0.6836], ["O", "2i", 0.0496, 0.3088, 0.7127], ["O", "2i", 0.072, 0.1815, 0.499], ["O", "2i", 0.0888, 0.7578, 0.1461], ["O", "2i", 0.1387, 0.6362, 0.9238], ["O", "2i", 0.1851, 0.3367, 0.3804], ["O", "2i", 0.2119, 0.6287, 0.5815], ["O", "2i", 0.2715, 0.8968, 0.9264], ["O", "2i", 0.3238, 0.8833, 0.573], ["O", "2i", 0.342, 0.1578, 0.125], ["O", "2i", 0.3423, 0.5908, 0.2057], ["O", "2i", 0.3529, 0.9026, 0.2523], ["O", "2i", 0.3583, 0.7166, 0.3505], ["O", "2i", 0.3706, 0.6618, 0.8012], ["O", "2i", 0.4598, 0.3199, 0.013]], "relaxed_in": "r²SCAN", "before_relaxation": {"source": "a calculated one from the Materials Project", "space_group": "P-1", "cell": {"a": 6.267, "b": 10.208, "c": 16.9, "alpha": 94.31, "beta": 92.53, "gamma": 96.16}, "sites": [["K", "2i", 0.0097, 0.0104, 0.1784], ["K", "2i", 0.0576, 0.58, 0.4166], ["K", "2i", 0.0767, 0.1922, 0.0038], ["K", "2i", 0.0773, 0.3505, 0.2187], ["K", "2i", 0.2296, 0.5372, 0.0578], ["K", "2i", 0.246, 0.9545, 0.4283], ["K", "2i", 0.268, 0.4055, 0.8522], ["K", "2i", 0.28, 0.1136, 0.6537], ["K", "2i", 0.4315, 0.9109, 0.0941], ["K", "2i", 0.4442, 0.1628, 0.29], ["K", "2i", 0.4463, 0.4994, 0.6788], ["K", "2i", 0.4585, 0.2979, 0.4963], ["W", "2i", 0.0632, 0.7747, 0.5922], ["W", "2i", 0.2174, 0.7329, 0.249], ["W", "2i", 0.3988, 0.7429, 0.9028], ["O", "2i", 0.0392, 0.8813, 0.6845], ["O", "2i", 0.0513, 0.3075, 0.7125], ["O", "2i", 0.0724, 0.181, 0.4992], ["O", "2i", 0.0887, 0.759, 0.1458], ["O", "2i", 0.1389, 0.6346, 0.9239], ["O", "2i", 0.1848, 0.3377, 0.3804], ["O", "2i", 0.2128, 0.627, 0.5809], ["O", "2i", 0.2716, 0.8961, 0.9267], ["O", "2i", 0.325, 0.8825, 0.5729], ["O", "2i", 0.3409, 0.1592, 0.1248], ["O", "2i", 0.342, 0.5912, 0.2059], ["O", "2i", 0.3536, 0.9046, 0.2523], ["O", "2i", 0.3583, 0.718, 0.351], ["O", "2i", 0.3715, 0.6598, 0.8011], ["O", "2i", 0.4589, 0.3208, 0.0118]]}}, "values": {"formation_energy_eV_per_atom": -2.127, "energy_above_hull_meV_per_atom": 0, "cohesive_energy_eV_per_atom": 4.68, "band_gap_eV": 3.96, "gap_is_direct": false, "least_direct_gap_eV": 3.98, "density_g_per_cm3": 3.92, "volume_Å3_per_atom": 17.8, "magnetic_order": "none", "formation_energy_with_spin_orbit_eV_per_atom": -2.122, "band_gap_with_spin_orbit_eV": 3.96, "least_direct_gap_with_spin_orbit_eV": 3.97, "dimensions_of_bonding": 3, "is_polar": false, "nearest_neighbours_Å": {"W–O": 1.83, "K–O": 2.54}, "neighbours": {"K1": "5 O at 2.54 to 2.79 Å", "K2 and K5": "6 O at 2.57 to 2.95 Å", "K3": "6 O (5 at 2.59 to 2.81 and 1 at 3.55 Å), 2 W at 3.53 and 3.55 Å and 7 K at 3.54 to 3.77 Å [1 more O at 4.22 Å]", "K4": "7 O (6 at 2.73 to 3.08 and 1 at 3.49 Å) and 4 K at 3.38 to 3.56 Å [2 more O at 3.78 to 3.81 Å]", "K6": "7 O at 2.64 to 3.21 Å [1 more O at 3.72 Å]", "K7": "6 O (5 at 2.65 to 2.81 and 1 at 3.16 Å) [1 more O at 3.68 Å]", "K8, K9 and K11": "6 O at 2.59 to 3.09 Å", "K10": "8 O at 2.66 to 3.44 Å", "K12": "5 O at 2.56 to 2.81 Å", "W1, W2 and W3": "5 O at 1.83 to 1.93 Å [WO₅ trigonal bipyramid]", "O1": "1 W at 1.85 Å and 6 K at 2.54 to 3.34 Å", "O2": "1 W at 1.84 Å and 4 K (3 at 2.63 to 2.73 and 1 at 3.09 Å)", "O3, O4, O5, O6, O9, O10, O12 and O13": "1 W at 1.83 to 1.93 Å and 5 K at 2.57 to 3.10 Å", "O7 and O11": "1 W at 1.83 to 1.85 Å and 4 K at 2.56 to 2.90 Å", "O8 and O14": "1 W at 1.84 to 1.85 Å and 5 K (4 at 2.62 to 2.95 and 1 at 3.49 to 3.55 Å)", "O15": "1 W at 1.85 Å and 5 K at 2.59 to 3.16 Å"}, "shortest_distances_of_other_pairs_Å": {"K–K": 3.27, "K–W": 3.45}, "lowest_mixture_of_other_formulas": [{"formula": "K2WO4", "space_group": "C2/m", "share_of_atoms": 0.7, "formation_energy_eV_per_atom": -2.372, "structure_is_from": "the Materials Project"}, {"formula": "K2O", "space_group": "Fm-3m", "share_of_atoms": 0.3, "formation_energy_eV_per_atom": -1.167, "structure_is_from": "the Materials Project"}], "energy_above_that_mixture_meV_per_atom": -117}, "notes_on_the_results": {"notes": ["Only estimates put some other structures of this formula higher, so one may still be lower. They rest partly on a stored DFT result in VASP's r²SCAN+rVV10, shifted by a fit to the scale of our DFT code's r²SCAN, and partly on a structure that a learned potential relaxed, and DFT didn't. Of those with another symmetry than this one, the nearest is in space group I4, and is estimated to lie about 15 meV per atom higher.", "No moments survive from a start with parallel spins.", "The band gap is indirect, from the zone-boundary point k = (0, 0.5, −0.5) to Γ. The least direct gap lies at Γ. Here k is in the reciprocal axes of the conventional cell."]}, "run_times": {"relaxation_and_ground_state": ["The learned potential PET-MAD, first guess at the structure, which DFT may not use (60 atoms): 21 s on 4 vCPUs (AMD EPYC).", "Our DFT code, r²SCAN single point (60 atoms, 12 k-points, spin-polarised): 25 s on 16 vCPUs (Intel Xeon).", "Our DFT code, r²SCAN single point (60 atoms, 40 k-points): 4 s on one H100 GPU.", "Our DFT code, r²SCAN single point (60 atoms, 6 k-points): 46 s on 4 vCPUs (Intel Xeon Platinum 8375C).", "Our DFT code, r²SCAN relaxation (60 atoms, 12 k-points, 6 steps): 5 s on one H100 GPU.", "Our DFT code, r²SCAN single point with band energies (60 atoms, 12 k-points, bands at 28 k-points): 59 s on 16 vCPUs (Intel Xeon Platinum 8259CL).", "Our DFT code, r²SCAN single point with band energies (60 atoms, 12 k-points, bands at 14 k-points): 71 s on 4 vCPUs (Intel Xeon 6975P-C).", "Our DFT code, r²SCAN+SOC single point with band energies (60 atoms, 6 k-points, bands at 13 k-points): 74 s on 16 vCPUs (Intel Xeon).", "Together these used 51 vCPU-minutes and 9 s of an H100."]}}